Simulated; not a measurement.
{"formula": "Cd5TeSe4", "space_group": "P3m1", "property": "dielectric response", "method": {"name": "r²SCAN perturbation theory for the field, and r²SCAN+rVV10 finite displacements for the vibrations, at 0 K", "program": "dft", "known_error": "In our tests against measurements, in r²SCAN, electronic permittivities of main-group and closed-shell compounds were typically 4% too high (65 crystals), and static ones under 20 were 4% off (85, mostly measured at room temperature)."}, "notes": ["In our tests on crystals that have gaps under 1.5 eV and no Pb or Bi, the electronic permittivity was up to 40% off.", "The indices and the reflectance, at normal incidence, hold well below the gap and above the vibrations, and the polarisability is by Clausius and Mossotti's relation. A single permittivity is a mean over directions, and the single index and the reflectance follow from the mean electronic permittivity. The principal indices are listed lowest first, and the birefringence is their spread.", "Tensors have x along a and y in the plane of a and b, and a Born tensor is that of the atom at its site's listed position, with a row for each direction of the field. An element's sites are numbered in the structure's order.", "The listed frequencies are harmonic, at Γ and transverse, with each degenerate set given once. Stability away from Γ wasn't calculated.", "The static permittivity is for a cell that keeps its shape, so it leaves out any part from a piezoelectric strain.", "The remaining notes are on the crystal's structure and ground state.", "The ground state's band edges weren't searched for again with spin–orbit coupling, so its gap with that may be too wide. The ground state's two gaps alone don't show whether spin–orbit coupling has inverted the bands.", "With spin–orbit coupling a gap in r²SCAN+rVV10 is usually too narrow, unless the bands are inverted, so it needn't be nearer the real one than the gap without."], "caution": "Some of these results are doubtful; see the notes after them.", "values": {"static_permittivity": 9.9, "electronic_permittivity": 6.67, "ionic_permittivity": 3.23, "refractive_index": 2.58, "principal_refractive_indices": [2.58, 2.58, 2.59], "birefringence": 0.01, "reflectance_below_the_gap": 0.195, "electronic_polarisability_Å3_per_formula_unit": 46.2, "static_permittivity_tensor": [[9.73, 0, 0], [0, 9.73, 0], [0, 0, 10.2]], "electronic_permittivity_tensor": [[6.66, 0, 0], [0, 6.66, 0], [0, 0, 6.71]], "born_charges_e": [{"site": "Cd1", "mean": 2.18, "tensor": [[2.17, 0, 0], [0, 2.17, 0], [0, 0, 2.22]]}, {"site": "Cd2", "mean": 2.26, "tensor": [[2.21, 0, 0], [0, 2.21, 0], [0, 0, 2.36]]}, {"site": "Cd3", "mean": 2.27, "tensor": [[2.21, 0, 0], [0, 2.21, 0], [0, 0, 2.37]]}, {"site": "Cd4", "mean": 2.26, "tensor": [[2.22, 0, 0], [0, 2.22, 0], [0, 0, 2.35]]}, {"site": "Cd5", "mean": 2.18, "tensor": [[2.17, 0, 0], [0, 2.17, 0], [0, 0, 2.21]]}, {"site": "Cd6", "mean": 2.25, "tensor": [[2.21, 0, 0], [0, 2.21, 0], [0, 0, 2.34]]}, {"site": "Cd7", "mean": 2.27, "tensor": [[2.21, 0, 0], [0, 2.21, 0], [0, 0, 2.37]]}, {"site": "Cd8", "mean": 2.27, "tensor": [[2.21, 0, 0], [0, 2.21, 0], [0, 0, 2.37]]}, {"site": "Cd9", "mean": 2.07, "tensor": [[2.03, 0, 0], [0, 2.03, 0], [0, 0, 2.14]]}, {"site": "Cd10", "mean": 2.06, "tensor": [[2.03, 0, 0], [0, 2.03, 0], [0, 0, 2.13]]}, {"site": "Te1", "mean": -1.97, "tensor": [[-1.93, 0, 0], [0, -1.93, 0], [0, 0, -2.05]]}, {"site": "Te2", "mean": -1.97, "tensor": [[-1.93, 0, 0], [0, -1.93, 0], [0, 0, -2.04]]}, {"site": "Se1", "mean": -2.26, "tensor": [[-2.21, 0, 0], [0, -2.21, 0], [0, 0, -2.36]]}, {"site": "Se2", "mean": -2.27, "tensor": [[-2.21, 0, 0], [0, -2.21, 0], [0, 0, -2.37]]}, {"site": "Se3", "mean": -2.27, "tensor": [[-2.21, 0, 0], [0, -2.21, 0], [0, 0, -2.37]]}, {"site": "Se4", "mean": -2.27, "tensor": [[-2.25, 0, 0], [0, -2.25, 0], [0, 0, -2.3]]}, {"site": "Se5", "mean": -2.26, "tensor": [[-2.21, 0, 0], [0, -2.21, 0], [0, 0, -2.37]]}, {"site": "Se6", "mean": -2.27, "tensor": [[-2.21, 0, 0], [0, -2.21, 0], [0, 0, -2.37]]}, {"site": "Se7", "mean": -2.27, "tensor": [[-2.23, 0, 0], [0, -2.23, 0], [0, 0, -2.34]]}, {"site": "Se8", "mean": -2.28, "tensor": [[-2.27, 0, 0], [0, -2.27, 0], [0, 0, -2.28]]}], "infrared_active_frequencies_cm-1": [13, 13, 21, 23, 26, 28, 30, 32, 33, 35, 35, 66, 69, 92, 96, 112, 113, 120, 153, 153, 153, 165, 165, 165, 165, 166, 166, 167, 168, 168, 172, 188, 190, 193, 197, 199, 200, 201], "permittivity_that_each_adds": [0.0, 0.0, 0.0, 0.0, 0.0, 0.0, 0.0, 0.0, 0.0, 0.0, 0.01, 0.0, 0.0, 0.0, 0.0, 0.0, 0.01, 0.02, 0.65, 0.04, 0.3, 1.26, 0.0, 0.03, 0.08, 0.29, 0.01, 0.03, 0.0, 0.0, 0.49, 0.0, 0.0, 0.0, 0.0, 0.0, 0.0, 0.0], "other_optical_frequencies_cm-1": [], "highest_polar_longitudinal_frequency_cm-1": 202}, "structure": {"cell": {"a": 4.374, "c": 35.711}, "sites": [["Cd", "1a", 0, 0, 0], ["Cd", "1a", 0, 0, 0.1949], ["Cd", "1a", 0, 0, 0.3898], ["Cd", "1a", 0, 0, 0.5847], ["Cd", "1a", 0, 0, 0.7922], ["Cd", "1b", "1/3", "2/3", 0.0975], ["Cd", "1b", "1/3", "2/3", 0.2923], ["Cd", "1b", "1/3", "2/3", 0.4872], ["Cd", "1b", "1/3", "2/3", 0.6817], ["Cd", "1b", "1/3", "2/3", 0.8895], ["Te", "1a", 0, 0, 0.7133], ["Te", "1a", 0, 0, 0.921], ["Se", "1a", 0, 0, 0.1207], ["Se", "1a", 0, 0, 0.3155], ["Se", "1a", 0, 0, 0.5104], ["Se", "1b", "1/3", "2/3", 0.0233], ["Se", "1b", "1/3", "2/3", 0.2181], ["Se", "1b", "1/3", "2/3", 0.413], ["Se", "1b", "1/3", "2/3", 0.6078], ["Se", "1b", "1/3", "2/3", 0.8156]], "relaxed_in": "r²SCAN+rVV10", "starting_structure": "a calculated one from the Alexandria database"}, "ground_state": {"method": "r²SCAN+rVV10", "program": "dft", "energy_above_hull_meV_per_atom": 12, "magnetic_order": "none"}, "notes_on_the_results": {"notes": ["The least direct gap is only 0.43 eV in r²SCAN+rVV10, whose gaps are usually too narrow, so the electronic permittivity and the figures that grow with it may be too large. In our tests r²SCAN's ε∞ was 7% above measurement in GaAs, but 29% in Cu₂O, whose band edge has d states.", "Of the 3.23 that the ions add to the mean permittivity, 1.26 comes from the vibration at 165 cm⁻¹ (kinetic energy 59% Se and 41% Cd), 0.65 from that at 153 cm⁻¹ (48% Te, 39% Cd and 13% Se) and 0.49 from that at 172 cm⁻¹ (56% Se, 33% Cd and 11% Te). The polar vibrations' mean frequency, weighted by what each adds and taken over inverse squares, is 162 cm⁻¹. That leaves out those under 153 cm⁻¹, which together add only 0.04.", "The lowest optical vibration's kinetic energy is 56% Cd, 30% Se and 14% Te, and the highest one's 59% Se and 40% Cd.", "The lowest frequency is too near zero to tell whether the crystal would distort, since for such a vibration a real one under 20 cm⁻¹ can't be told from an imaginary one.", "Spin–orbit coupling more than halves the gap in r²SCAN+rVV10, so these values, which leave it out, may be far off.", "The remaining notes are on the crystal's structure and ground state.", "In r²SCAN+rVV10, a gap as narrow as this crystal's is often half the real one, or less."]}, "run_times": {"this_property": ["r²SCAN+rVV10 finite-difference Γ-point phonons with their ground state (20 atoms, 144 k-points): 17 min on 16 vCPUs (AMD EPYC).", "r²SCAN DFPT permittivity and Born charges with their ground state (20 atoms, 144 k-points, further k-points of its own for the field's response): 3.2 min on 16 vCPUs (AMD EPYC).", "Together these used 5.3 vCPU-hours."]}}